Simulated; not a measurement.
{"formula": "NbPd9Al2", "space_group": "P4/mmm", "property": "optical response and colour of a metal", "method": {"name": "r²SCAN", "program": "dft", "known_error": "In our tests on 21 metals, its reflectance near 633 nm missed the measured one by 4 percentage points in the median, but by 19 to 28 in copper, TiN and AuAl₂, and in an earlier test by 38 in VN."}, "notes": ["The spectrum is that of independent particles, without local fields or spin–orbit coupling. The free electrons' damping isn't calculated, but taken as 0.1 eV. The transitions between bands are smeared by 0.1 eV, and their lifetimes, which would smooth peaks and dips, are left out.", "A reflectance is a flat surface's at normal incidence, and the colour is that of its mirror reflection in daylight. They and ε are means over polarisations. The film is free-standing and has that mean ε, and the sunlight is AM1.5G. The sphere is far smaller than the wavelength, and a value for a range is a mean over photon energy.", "The lowest plasmon is taken as the first energy at which ε₁ rises through zero with an ε₂ under 2, or under 5 if that zero is sharp."], "structure": {"cell": {"a": 3.901, "c": 11.648}, "sites": [["Nb", "1a", 0, 0, 0], ["Pd", "1c", 0.5, 0.5, 0], ["Pd", "2e", 0, 0.5, 0.5], ["Pd", "2h", 0.5, 0.5, 0.3335], ["Pd", "4i", 0, 0.5, 0.1668], ["Al", "2g", 0, 0, 0.3417]], "relaxed_in": "r²SCAN", "starting_structure": "a calculated one, made by putting other elements into a structure from the Materials Project or the Crystallography Open Database and relaxing it with the learned potential PET-OMat"}, "values": {"unscreened_plasma_energy_of_free_electrons_eV": 3.04, "least_unscreened_plasma_energy_over_polarisations_eV": 2.54, "polarisation_of_plasmon_and_onset": "across c", "lowest_plasmon_eV": null, "interband_onset_eV": null, "reflectance_percent": {"450 nm": 60, "550 nm": 65, "633 nm": 65, "650 nm": 64}, "permittivity_at_633_nm": {"ε1": 0.73, "ε2": 43}, "interband_ε2": {"0.5 eV": 30, "0.75 eV": 33, "1 eV": 42, "1.25 eV": 42, "1.5 eV": 44, "2 eV": 42, "3 eV": 17, "5 eV": 6.2}, "colour_CIELAB": {"L*": 84, "a*": 0, "b*": 4, "C*": 4}, "sunlight_absorbed_by_an_opaque_piece_percent": 38, "daylight_through_a_10_nm_film_percent": 13, "width_of_hyperbolic_range_eV": 0.0, "absorption_of_a_small_sphere_in_water_um2_per_um3": {"400 to 700 nm": 11, "700 to 1350 nm": 2.8}, "mean_interband_ε2_from_800_to_2500_nm": 38}, "ground_state": {"method": "r²SCAN", "program": "dft", "energy_above_hull_meV_per_atom": 6, "magnetic_order": "none"}, "notes_on_the_results": {"notes": ["The free electrons' plasma energy is 3.04 eV (3.3 across c and 2.5 along c). The plasmon is given for light polarised across c, where the crystal conducts best. That polarisation's ε₁ first rises through zero at 0.49 eV, but with an ε₂ of 42 that is too damped to count as a plasmon. That polarisation has no plasmon up to 24 eV.", "Up to 8 eV, the mean ε₂ of the transitions between bands has a local peak of 45 at 1.4 eV. For light polarised across c, the ε₂ of the transitions between bands is already over 1 at 0.3 eV, the lowest energy that is looked at, so no onset is given.", "At 633 nm, by axis, ε is −0.10 + 43i across c and 2.4 + 42i along c.", "The absorption of a small sphere of it in water has no strong, clear peak between 0.5 and 5 eV, but rises to 86 μm² per μm³ by 5 eV. The sphere's plasmon needs ε₁ near −3.5 and a small ε₂.", "From 0.35 eV to 0.48 eV, ε₁ is negative for one polarisation and positive for another. But to count as hyperbolic it has to be larger in size than ε₂ in both, and no such range is 0.05 eV wide. Within that stretch it comes nearest at 0.40 eV, where ε is −17 + 50i across c and 13 + 32i along c."]}, "run_times": {"this_property": ["r²SCAN single point with independent-particle optics (12 atoms, 324 k-points, 162-point k-mesh for the optics, 197 bands, k·p interpolation between the k-points): 2.6 min on 4 vCPUs (AMD EPYC)."]}}